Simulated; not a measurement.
{"material": "Ni(001) on Ti-ended CaTiO₃(010) (orthorhombic perovskite structure)", "family": "metal films on oxides and halides", "design": {"metal": "Ni(001)", "substrate": "CaTiO3(010):Ti"}, "interface": "Ni(001) on Ti-ended CaTiO₃(010) (orthorhombic perovskite structure)", "metal_structure": "fcc", "model": "A clean film on a clean face, at 0 K. It is strained to a common cell with at least six of its atoms to a layer, and never to a smaller one or a multiple of that, even where the two lattices match, so it usually meets the face at many different sites. The work of adhesion is the work to part them, or twice the metal's surface energy if that is less. The contact angle follows from it by the Young–Dupré equation.", "method": "r²SCAN+rVV10 with PAW at 450 eV, in the DFT code. The learned potential PET-MAD searched for the face's reconstruction and the film's placing, and DFT relaxed the lowest that it found, with the ceramic's lower half held and the film's outer layers rigid. There is no dipole correction. Each material's crystal and surface energy, and an insulator's band edges, were calculated once beforehand, and aren't among this design's timed runs.", "check_against_measurements": {"summary": "The work of adhesion was compared with published wetting, mostly read at second hand (Harding 1970, Ogino 1973, Li 1992, Gladkikh 2015, and others). Nearly all is of liquid drops, whose works were divided by 0.78, the median ratio of the liquids' measured tensions to the calculated surface energies. On 46 pairs, changes were 0.73 J/m² off, against 0.84 for predicting none, but changes of substrate alone were no better than predicting none, and Fe, Co and Ni on silica came out about 1 J/m² too low. So the least change is supported only for a change of metal. A single contact angle, fitted to all pairs, does better, at 0.60. Pairs that reacted in the laboratory were left out, though some are allowed here, such as Ti on MgO. The angle was not scored, and the height and the barrier are unchecked. Three pairs that were found later, on Y₂O₃ and BaTiO₃, were missed by 0.4 to 0.6 J/m², and leave those figures nearly as they are. Only 16 of the listed crystals were compared, so the rest are unchecked, as are films of Sb, Bi and compounds.", "properties": {"work of adhesion": {"bar": "missed, with an error in a change of 0.73 J/m² where at most 0.45 was allowed, and 73% of signs right where 80% were needed", "least_change_taken_as_resolved": "0.8 J/m²"}}, "failed": {"a work of adhesion's change between two substrates": "an error in a change of 0.68 J/m², against a bar of 0.45 and 0.60 for predicting no change"}}, "known_limit": "The work to part is the strained film's, while the metal's surface energy is the unstrained one. The contact angle, the cap on the work of adhesion and any interface energy therefore mix the two, and may be biased where the strain changes the film's area by over 5%, as it does in this cell. The size of that bias wasn't calculated.", "warnings": ["This face's ending names its highest atoms, or an ionic crystal's highest cation, which needn't make up its whole outer plane.", "A barrier below about 1 eV may be no barrier at all, since r²SCAN's Fermi level stops near its own conduction edge, which lies up to 0.8 eV below HSE06's.", "The pair was screened for reactions by a potential with no spin, which can miss this metal's.", "There is no Hubbard U, and no spin unless the metal is a magnet, so electrons that pass to the oxide's cations are poorly described."], "work_of_adhesion_J_per_m2": 1.9, "work_to_part_J_per_m2": 1.9, "work_to_part_before_sides_relax_J_per_m2": 2.49, "work_to_part_by_PET_MAD_J_per_m2": 1.37, "given_back_as_sides_relax_J_per_m2": {"film": 0.18, "ceramic": 0.41}, "contact_angle_degrees": 110, "metal_surface_energy_J_per_m2": 2.91, "ceramic_surface_energy_mean_of_both_faces_J_per_m2": 1.47, "first_layer_above_highest_ceramic_atom_angstrom": 1.62, "first_layer_to_nearest_ceramic_atom": {"Ni–Ca": {"least_angstrom": 3.89, "mean_angstrom": 4.29, "film_atoms": 9, "film_atoms_near_the_least": 4, "near_means_within_angstrom": 0.35}, "Ni–O": {"least_angstrom": 1.92, "mean_angstrom": 2.2, "film_atoms": 9, "film_atoms_near_the_least": 7, "near_means_within_angstrom": 0.35}, "Ni–Ti": {"least_angstrom": 2.34, "mean_angstrom": 2.66, "film_atoms": 9, "film_atoms_near_the_least": 6, "near_means_within_angstrom": 0.35}}, "in_the_top_angstrom_of_a_cell_of_the_bare_face": "4 O and 2 Ti", "area_angstrom2": 58.2, "film_principal_strains": [0.0452, 0.029], "angle_as_laid_between_film_shortest_in_plane_bond_and_face_shortest_repeat_degrees": 45.4, "k_mesh": [3, 3, 1], "electron_barrier_with_HSE06_edges_eV": 0.52, "ceramic_HSE06_gap_on_its_mesh_eV": 3.94, "barrier_range_over_the_middle_atoms_eV": 0.18, "barrier_definition": "The bulk's HSE06 conduction edge, lined up on the electrostatic potential at the slab's middle atoms, less the slab's r²SCAN+rVV10 Fermi level. The range is the span of those atoms' line-ups. That span is between single sites of a thin, relaxed slab, and isn't the mean's error. In 173 test designs the innermost atoms alone moved the mean by at most about 0.25 eV.", "bulk_HSE06_and_r2SCAN_edges_seconds_on_16_CPUs": 83, "crystals": ["CaTiO₃ is indexed in Pnma, with a = 5.435 Å, b = 7.608 Å, c = 5.350 Å, as DFT relaxed it. It started from the Crystallography Open Database's entry 1567488, which PET-MAD relaxed first."], "structure_relaxed_by_PET_MAD": {"cell_angstrom": [[5.35, 5.435, 0.0], [-5.35, 5.435, 0.0], [0.0, 0.0, 31.441]], "elements": ["Ca", "Ca", "Ca", "Ca", "O", "O", "O", "O", "O", "O", "O", "O", "Ti", "Ti", "Ti", "Ti", "O", "O", "O", "O", "Ca", "Ca", "Ca", "Ca", "O", "O", "O", "O", "O", "O", "O", "O", "Ti", "Ti", "Ti", "Ti", "O", "O", "O", "O", "Ca", "Ca", "Ca", "Ca", "O", "O", "O", "O", "O", "O", "O", "O", "Ti", "Ti", "Ti", "Ti", "O", "O", "O", "O", "Ca", "Ca", "Ca", "Ca", "O", "O", "O", "O", "O", "O", "O", "O", "Ti", "Ti", "Ti", "Ti", "O", "O", "O", "O", "Ni", "Ni", "Ni", "Ni", "Ni", "Ni", "Ni", "Ni", "Ni", "Ni", "Ni", "Ni", "Ni", "Ni", "Ni", "Ni", "Ni", "Ni", "Ni", "Ni", "Ni", "Ni", "Ni", "Ni", "Ni", "Ni", "Ni", "Ni", "Ni", "Ni", "Ni", "Ni", "Ni", "Ni", "Ni", "Ni"], "positions_angstrom": [[-2.589, 5.704, 5.69], [2.761, 5.704, 5.69], [-0.084, 2.986, 5.691], [-0.084, 8.421, 5.691], [-2.329, 8.019, 5.5], [-2.329, 2.584, 5.5], [5.006, 5.302, 5.5], [-0.345, 5.302, 5.5], [1.599, 4.331, 7.121], [-3.752, 4.331, 7.121], [1.079, 1.613, 7.121], [1.079, 7.048, 7.121], [2.675, 2.772, 7.351], [-2.675, 2.772, 7.351], [0.002, 0.054, 7.351], [0.002, 5.489, 7.351], [-1.594, 6.518, 7.67], [3.757, 6.518, 7.67], [-1.079, 9.235, 7.67], [-1.079, 3.801, 7.67], [2.71, 5.206, 9.345], [-2.64, 5.206, 9.345], [-0.034, 7.923, 9.345], [-0.034, 2.488, 9.345], [2.278, 2.814, 9.313], [2.278, 8.249, 9.313], [-4.952, 5.531, 9.313], [0.398, 5.531, 9.313], [-1.118, 9.291, 10.911], [-1.118, 3.857, 10.911], [-1.557, 6.574, 10.911], [3.794, 6.574, 10.911], [0.005, 10.854, 11.201], [0.005, 5.419, 11.201], [-2.68, 8.137, 11.201], [2.67, 8.137, 11.201], [1.117, 1.579, 11.523], [1.117, 7.013, 11.523], [1.558, 4.296, 11.523], [-3.793, 4.296, 11.523], [-2.726, 5.654, 13.111], [2.631, 5.649, 13.134], [0.034, 2.923, 13.112], [0.057, 8.381, 13.131], [-2.258, 8.044, 13.141], [-2.272, 2.599, 13.158], [4.93, 5.328, 13.139], [-0.398, 5.321, 13.165], [1.56, 4.288, 14.795], [-3.796, 4.276, 14.684], [1.118, 1.573, 14.703], [1.12, 6.999, 14.812], [2.677, 2.708, 14.994], [-2.673, 2.762, 15.018], [-0.016, 0.007, 15.031], [-0.022, 5.444, 15.029], [-1.557, 6.559, 15.352], [3.801, 6.582, 15.374], [-1.121, 9.284, 15.34], [-1.124, 3.856, 15.382], [2.668, 5.161, 16.904], [-2.567, 5.284, 17.029], [-0.053, 7.939, 16.955], [-0.032, 2.477, 16.942], [2.278, 2.7, 16.935], [2.217, 8.418, 16.985], [-4.855, 5.512, 16.924], [0.314, 5.523, 17.038], [-1.191, 9.366, 18.365], [-1.196, 3.928, 18.825], [-1.483, 6.679, 18.862], [3.809, 6.645, 18.295], [-5.439, 5.35, 18.776], [0.073, 5.393, 18.964], [2.585, 2.658, 18.82], [2.722, 8.027, 18.768], [0.984, 1.646, 19.053], [1.208, 7.019, 19.209], [1.638, 4.31, 19.134], [-3.926, 4.337, 19.406], [2.128, 10.791, 20.89], [3.974, 9.07, 20.786], [0.358, 12.654, 20.828], [0.294, 9.106, 20.887], [1.983, 7.151, 20.969], [-1.44, 10.91, 21.026], [3.914, 12.603, 20.799], [5.629, 10.869, 21.294], [2.056, 14.666, 20.932], [2.12, 12.693, 22.506], [3.782, 10.864, 22.603], [5.645, 8.976, 22.604], [0.325, 10.892, 22.58], [2.11, 9.032, 22.552], [3.879, 7.296, 22.511], [-1.48, 9.035, 22.511], [0.247, 7.331, 22.616], [2.14, 5.457, 22.668], [2.083, 10.877, 24.207], [3.867, 9.065, 24.207], [0.3, 12.688, 24.207], [0.3, 9.065, 24.207], [2.083, 7.254, 24.207], [-1.484, 10.877, 24.207], [3.867, 12.688, 24.207], [5.65, 10.877, 24.207], [2.083, 14.5, 24.207], [2.083, 12.688, 25.941], [3.867, 10.877, 25.941], [5.65, 9.065, 25.941], [0.3, 10.877, 25.941], [2.083, 9.065, 25.941], [3.867, 7.254, 25.941], [-1.484, 9.065, 25.941], [0.3, 7.254, 25.941], [2.083, 5.442, 25.941]]}, "structure_relaxed_by_DFT": {"cell_angstrom": [[5.35, 5.435, 0.0], [-5.35, 5.435, 0.0], [0.0, 0.0, 31.441]], "elements": ["Ca", "Ca", "Ca", "Ca", "O", "O", "O", "O", "O", "O", "O", "O", "Ti", "Ti", "Ti", "Ti", "O", "O", "O", "O", "Ca", "Ca", "Ca", "Ca", "O", "O", "O", "O", "O", "O", "O", "O", "Ti", "Ti", "Ti", "Ti", "O", "O", "O", "O", "Ca", "Ca", "Ca", "Ca", "O", "O", "O", "O", "O", "O", "O", "O", "Ti", "Ti", "Ti", "Ti", "O", "O", "O", "O", "Ca", "Ca", "Ca", "Ca", "O", "O", "O", "O", "O", "O", "O", "O", "Ti", "Ti", "Ti", "Ti", "O", "O", "O", "O", "Ni", "Ni", "Ni", "Ni", "Ni", "Ni", "Ni", "Ni", "Ni", "Ni", "Ni", "Ni", "Ni", "Ni", "Ni", "Ni", "Ni", "Ni", "Ni", "Ni", "Ni", "Ni", "Ni", "Ni", "Ni", "Ni", "Ni", "Ni", "Ni", "Ni", "Ni", "Ni", "Ni", "Ni", "Ni", "Ni"], "positions_angstrom": [[-2.589, 5.704, 5.69], [2.761, 5.704, 5.69], [-0.084, 2.986, 5.691], [-0.084, 8.421, 5.691], [-2.329, 8.019, 5.5], [-2.329, 2.584, 5.5], [5.006, 5.302, 5.5], [-0.345, 5.302, 5.5], [1.599, 4.331, 7.121], [-3.752, 4.331, 7.121], [1.079, 1.613, 7.121], [1.079, 7.048, 7.121], [2.675, 2.772, 7.351], [-2.675, 2.772, 7.351], [0.002, 0.054, 7.351], [0.002, 5.489, 7.351], [-1.594, 6.518, 7.67], [3.757, 6.518, 7.67], [-1.079, 9.235, 7.67], [-1.079, 3.801, 7.67], [2.71, 5.206, 9.345], [-2.64, 5.206, 9.345], [-0.034, 7.923, 9.345], [-0.034, 2.488, 9.345], [2.278, 2.814, 9.313], [2.278, 8.249, 9.313], [-4.952, 5.531, 9.313], [0.398, 5.531, 9.313], [-1.118, 9.291, 10.911], [-1.118, 3.857, 10.911], [-1.557, 6.574, 10.911], [3.794, 6.574, 10.911], [0.005, 10.854, 11.201], [0.005, 5.419, 11.201], [-2.68, 8.137, 11.201], [2.67, 8.137, 11.201], [1.117, 1.579, 11.523], [1.117, 7.013, 11.523], [1.558, 4.296, 11.523], [-3.793, 4.296, 11.523], [-2.722, 5.662, 13.111], [2.624, 5.661, 13.136], [0.036, 2.938, 13.112], [0.059, 8.389, 13.13], [-2.254, 8.049, 13.119], [-2.271, 2.607, 13.133], [4.92, 5.334, 13.116], [-0.398, 5.332, 13.143], [1.555, 4.291, 14.77], [-3.807, 4.278, 14.652], [1.112, 1.574, 14.672], [1.114, 7.005, 14.792], [2.698, 2.722, 14.983], [-2.679, 2.772, 15.004], [-0.004, 0.036, 15.007], [-0.018, 5.445, 15.027], [-1.57, 6.555, 15.33], [3.794, 6.58, 15.35], [-1.125, 9.279, 15.32], [-1.124, 3.851, 15.347], [2.662, 5.173, 16.89], [-2.558, 5.295, 17.037], [-0.048, 7.93, 16.936], [-0.034, 2.503, 16.929], [2.268, 2.7, 16.905], [2.22, 8.415, 16.94], [-4.847, 5.528, 16.889], [0.309, 5.512, 17.01], [-1.19, 9.38, 18.317], [-1.204, 3.938, 18.789], [-1.482, 6.693, 18.825], [3.815, 6.658, 18.274], [-5.418, 5.36, 18.722], [0.075, 5.412, 18.967], [2.593, 2.678, 18.773], [2.717, 8.05, 18.72], [1.005, 1.643, 19.024], [1.205, 7.039, 19.147], [1.639, 4.313, 19.091], [-3.911, 4.353, 19.31], [2.124, 10.807, 20.872], [3.984, 9.081, 20.803], [0.36, 12.664, 20.829], [0.299, 9.079, 20.861], [2.009, 7.153, 20.951], [-1.433, 10.9, 21.019], [3.91, 12.6, 20.818], [5.641, 10.873, 21.293], [2.074, 14.657, 20.927], [2.113, 12.679, 22.53], [3.792, 10.854, 22.613], [5.658, 8.971, 22.606], [0.331, 10.88, 22.565], [2.116, 9.041, 22.558], [3.886, 7.283, 22.521], [-1.475, 9.044, 22.53], [0.263, 7.334, 22.617], [2.154, 5.458, 22.666], [2.093, 10.872, 24.254], [3.877, 9.061, 24.254], [0.31, 12.684, 24.254], [0.31, 9.061, 24.254], [2.093, 7.249, 24.254], [-1.474, 10.872, 24.254], [3.877, 12.684, 24.254], [5.66, 10.872, 24.254], [2.093, 14.495, 24.254], [2.093, 12.684, 25.987], [3.877, 10.872, 25.987], [5.66, 9.061, 25.987], [0.31, 10.872, 25.987], [2.093, 9.061, 25.987], [3.877, 7.249, 25.987], [-1.474, 9.061, 25.987], [0.31, 7.249, 25.987], [2.093, 5.438, 25.987]]}, "notes_on_the_results": {"warnings": ["The ceramic's top, from which the height is taken, is at its highest O, and 0.22 Å above the bare face's. Of the atoms in its outer 1 Å, 3 of 8 O have risen by 0.22 to 0.27 Å, 1 of 4 Ti has risen by 0.24 Å and 2 of 8 O have sunk by 0.24 to 0.29 Å. The rest have kept their heights within 0.1 Å."]}, "run_times": ["search of a film's placings with PET-MAD (116 atoms): 291 s on 16 vCPUs (AMD EPYC).", "r²SCAN+rVV10 relaxation of a slab (116 atoms): 1,008 s on 60 vCPUs (AMD EPYC).", "r²SCAN+rVV10 relaxation of a slab, 4 runs (36 to 80 atoms): 61 to 394 s each on 16 vCPUs (AMD EPYC).", "r²SCAN+rVV10 levels of a slab (116 atoms): 191 s on 60 vCPUs (Intel Xeon)."]}